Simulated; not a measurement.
{"formula": "BaSrAg2P2", "space_group": "P-3m1", "property": "effective masses", "method": {"name": "r²SCAN+rVV10 without spin–orbit coupling or phonons, as the bare bands' conductivity masses, averaged over each edge's carriers at 300 K", "program": "The DFT code and BoltzTraP2 26.3.1"}, "notes": ["A carrier's mass is the harmonic mean over directions.", "The distance to the next band is the least at one k-point, among the states within 0.1 eV of the edge.", "Spin–orbit coupling splits a degenerate valence top, and can make the holes' density-of-states mass lighter."], "caution": "Some of these results are doubtful; see the notes after them.", "structure": {"cell": {"a": 4.438, "c": 8.541}, "sites": [["Ba", "1a", 0, 0, 0], ["Sr", "1b", 0, 0, 0.5], ["Ag", "2d", "1/3", "2/3", 0.2654], ["P", "2d", "1/3", "2/3", 0.739]], "relaxed_in": "r²SCAN+rVV10", "starting_structure": "a calculated one from the Open Quantum Materials Database"}, "values": {"electron_mass_mₑ": 0.83, "electron_masses_by_direction_mₑ": {"in the ab plane": 0.57, "along c": 9.3}, "electron_density_of_states_mass_mₑ": 3.1, "effective_density_of_conduction_states_at_300_K_per_cm3": 1.4e+20, "conduction_bottom_at": "L", "distance_to_the_next_conduction_band_eV": 0.34, "hole_mass_mₑ": 0.21, "hole_masses_by_direction_mₑ": {"in the ab plane": 0.15, "along c": 0.91}, "hole_density_of_states_mass_mₑ": 0.41, "effective_density_of_valence_states_at_300_K_per_cm3": 6.6e+18, "valence_top_at": "Γ", "distance_to_the_next_valence_band_eV": 0.0}, "ground_state": {"method": "r²SCAN+rVV10", "program": "dft", "energy_above_hull_meV_per_atom": 0, "magnetic_order": "none"}, "notes_on_the_results": {"notes": ["Two bands meet at the valence top.", "The gap of these bands, 0.37 eV, is well under HSE06's with spin–orbit coupling, 0.71, so a light band's mass is probably too light.", "The remaining notes are on the crystal's structure and ground state.", "In r²SCAN+rVV10, a gap as narrow as this crystal's is often half the real one, or less."], "on_the_method": {"known_error": "These bands' gap is far from HSE06's, which our tests don't cover, and a light band's mass can then be off by a factor of two or more."}}, "run_times": {"this_property": ["r²SCAN+rVV10 single point with band energies (6 atoms, 196 k-points, bands at 54 k-points): 9 s on 4 vCPUs (AMD EPYC).", "r²SCAN+rVV10 single point with band energies, 5 runs (6 atoms, 196 k-points): from 5 s (bands at 216 k-points) to 15 s (bands at 320 k-points) on 16 vCPUs, summing to 47 s.", "BoltzTraP2, band interpolation and Boltzmann transport (6 atoms, 6 bands, 738 irreducible k-points): 39 s on 4 vCPUs (AMD EPYC).", "Together these used 16 vCPU-minutes."]}}